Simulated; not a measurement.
{"formula": "ZrVFe", "space_group": "Amm2", "property": "Bader charges", "method": {"name": "r²SCAN, with Bader's analysis of the density", "program": "our DFT code", "known_error": "In our tests on over 100 crystals, our DFT code's and VASP's mean charges of an element differed by 0.01 e in the median, and by about 0.3 e at most, in perchlorates, where our DFT code's match a calculation with all the electrons."}, "notes": ["Sites are numbered by element in the order of the structure's list, and are given only where an element's atoms differ by 0.05 e or more.", "A Bader charge is not an oxidation state: in a salt it's usually smaller, and in an alloy it also counts how the atoms share the space.", "Our own script averages the atoms' charges, and gives any maximum of the density on a bond between two like atoms of a non-metal or metalloid to those atoms.", "Electrons between the atoms, as in an electride, count as an atom's unless the density has a maximum there.", "The remaining notes are on the crystal's structure and ground state.", "r²SCAN puts the magnetic metals Cr, Fe and Co too low in energy beside many of their compounds, so one that has been made can seem unstable, most of all where that element is among its competing phases.", "r²SCAN can give a metal moments that are too large, or that the real one lacks, and can choose the wrong order."], "structure": {"cell": {"a": 8.362, "b": 5.129, "c": 8.799}, "sites": [["Zr", "4c", 0.1904, 0, 0], ["Zr", "4c", 0.3172, 0, 0.3319], ["V", "4c", 0.2545, 0, 0.6652], ["V", "4d", 0, 0.2447, 0.2563], ["Fe", "2a", 0, 0, 0.5025], ["Fe", "2b", 0.5, 0, 0.8362], ["Fe", "4e", 0.5, 0.2446, 0.0811]], "relaxed_in": "r²SCAN", "starting_structure": "a calculated one from the Materials Project"}, "values": {"mean_charges_e": {"Zr": 1.18, "V": -0.1, "Fe": -1.08}, "charges_of_unlike_sites_e": {"V1": 0.02, "V2": -0.21, "Fe1": -1.6, "Fe2": -0.87, "Fe3": -0.92}, "mean_basin_volumes_Å3": {"Zr": 15.3, "V": 14.9, "Fe": 17.0}}, "ground_state": {"method": "r²SCAN", "program": "our DFT code", "energy_above_hull_meV_per_atom": 11, "magnetic_order": "ferrimagnetic"}, "notes_on_the_results": {"notes": ["The remaining notes are on the crystal's structure and ground state.", "The crystal lies 11 meV per atom above another structure of this formula, one from Alexandria in space group Imma."]}, "run_times": {"this_property": ["Our DFT code, r²SCAN single point with Bader charges (12 atoms, 500 k-points, spin-polarised): 96 s on 16 vCPUs (AMD EPYC)."]}}